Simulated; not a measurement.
{"formula": "Na2LiCdBr5", "space_group": "Cmc2_1", "property": "refractive index and optical absorption", "method": {"name": "r²SCAN+rVV10 by independent particles, moved to HSE06's gap, without excitons, local fields, phonons or spin–orbit coupling", "program": "dft", "known_error": "In our tests on 54 crystals with direct gaps over 1.2 eV, it missed the refractive index measured below the gap by 3% on average, while Abbe numbers were about a quarter too high, and absorption near the edge was often only half the measured."}, "notes": ["The onsets rest on HSE06's gap, which is too narrow in such halides, and leave out excitons, which lower a real edge and so take back part of that error. In our tests on five, that gap lay from 1.5 eV under the measured edge of absorption to 0.3 above it.", "The remaining notes are on the crystal's structure and ground state.", "The gap of a halide in r²SCAN+rVV10 is typically 25 to 35% too narrow, by our tests."], "caution": "Some of these results are doubtful; see the notes after them.", "structure": {"cell": {"a": 4.056, "b": 17.202, "c": 13.589}, "sites": [["Na", "4a", 0, 0.086, 0], ["Na", "4a", 0, 0.1232, 0.3368], ["Li", "4a", 0, 0.4387, 0.2232], ["Cd", "4a", 0, 0.2223, 0.6237], ["Br", "4a", 0, 0.0633, 0.6162], ["Br", "4a", 0, 0.2672, 0.9819], ["Br", "4a", 0, 0.2913, 0.2658], ["Br", "4a", 0, 0.3778, 0.6549], ["Br", "4a", 0, 0.5003, 0.386]], "relaxed_in": "r²SCAN+rVV10", "starting_structure": "a calculated one from the Alexandria database"}, "values": {"refractive_index_at_long_wavelengths": 1.82, "electronic_permittivity": 3.32, "refractive_index_at_589_nm": 1.86, "refractive_index_at_589_nm_by_polarisation": {"along a": 1.86, "along b": 1.87, "along c": 1.86}, "birefringence_at_long_wavelengths": 0.017, "birefringence_at_589_nm": 0.018, "abbe_number": 28, "onset_of_direct_absorption_at_1_per_μm_eV": 4.41, "onset_above_band_gap_eV": 0.28, "onset_of_direct_absorption_at_10_per_μm_eV": 4.97, "direct_absorption_at_589_nm_per_μm": 0, "efficiency_of_an_ideal_solar_cell_0.5_μm_thick_by_direct_absorption_percent": 0.0}, "ground_state": {"method": "r²SCAN+rVV10", "program": "dft", "energy_above_hull_meV_per_atom": 37, "magnetic_order": "none"}, "notes_on_the_results": {"notes": ["Every transition is moved up by 0.60 eV, which makes the least direct gap 4.27 eV, as in HSE06. The band gap in HSE06 is 4.12 eV, and without phonons nothing is absorbed between the two.", "The transition across r²SCAN+rVV10's least direct gap, at Γ, is forbidden or nearly so: its Kane energy 2|p|²/m is under 0.01 eV. The first transition at that point whose mean Kane energy is 1 eV or more lies 0.11 eV higher.", "Some polarisation reaches 1 per μm at 4.36 eV, and at 4.57 eV all of them do, a spread of 0.20 eV. By axis, it is first reached at 4.43 eV along a, 4.57 eV along b and 4.36 eV along c.", "Up to 11 eV, the mean ε₂, smoothed by 0.1 eV, has peaks of 2.0 at 5.6 eV, 4.7 at 7.6 eV and 5.0 at 9.7 eV.", "Spin–orbit coupling, which is left out, narrows the band gap by 0.07 eV, and may move the onsets by as much.", "The remaining notes are on the crystal's structure and ground state.", "The crystal's relaxation moved far from the starting structure."]}, "run_times": {"this_property": ["HSE06 single point with band energies (18 atoms, 12 k-points, bands at 4 k-points): 42 s on 16 vCPUs (Intel Xeon).", "r²SCAN+rVV10 single point with independent-particle optics (18 atoms, 48 k-points, 24-point k-mesh for the optics, 162 bands, k·p interpolation between the k-points): 2.4 min on 4 vCPUs (Intel Xeon).", "r²SCAN+rVV10 single point with independent-particle optics (18 atoms, 48 k-points, 1 k-point for the optics, 43 empty bands): 84 s on 4 vCPUs (Intel Xeon).", "Together these used 27 vCPU-minutes."]}}